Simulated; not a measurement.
{"formula": "Ba2NiOsO6", "space_group": "P-3m1", "property": "band gap", "method": {"name": "HSE06, without phonons or spin–orbit coupling", "program": "dft", "known_error": "In our tests on 44 magnetic insulators of 3d metals, HSE06 missed the measured gap, mostly an edge of absorption, by 0.7 eV on average, and was usually too wide."}, "notes": ["The least direct gap is taken within one spin.", "HSE06's band edges were sought on its k-mesh, at points where the ground state's bands lie at or near their edges, and where its own levels pointed to a narrower gap. So a place that symmetry doesn't fix is usually taken from those bands, and is only rough.", "HSE06 with spin–orbit coupling isn't set up here for magnets.", "Spin–orbit coupling, which is left out, may change this gap.", "An atomic sphere holds only a third to three quarters of a 4d or 5d ion's spin.", "Coordinates of k are in the reciprocal axes of the conventional cell.", "The remaining notes are on the crystal's structure and ground state.", "The magnetic orders were compared without spin–orbit coupling, which is strong on Os, and can change which is lowest.", "r²SCAN+U can choose the wrong magnetic order, or give one to a crystal that really has none."], "caution": "Some of these results are doubtful; see the notes after them.", "structure": {"cell": {"a": 5.742, "c": 14.095}, "sites": [["Ba", "2c", 0, 0, 0.2489], ["Ba", "2d", "1/3", "2/3", 0.0901], ["Ba", "2d", "1/3", "2/3", 0.4032], ["Ni", "1a", 0, 0, 0], ["Ni", "2d", "1/3", "2/3", 0.6516], ["Os", "1b", 0, 0, 0.5], ["Os", "2d", "1/3", "2/3", 0.8417], ["O", "6i", 0.1588, 0.8412, 0.5772], ["O", "6i", 0.1722, 0.8278, 0.9166], ["O", "6i", 0.5145, 0.4855, 0.2449]], "relaxed_in": "r²SCAN+U (U = 2.4 eV on Ni)", "starting_structure": "a measured one from the Crystallography Open Database"}, "values": {"band_gap_eV": 0.83, "gap_type": "between opposite spins", "valence_top_at": "M", "conduction_bottom_at": "K", "least_direct_gap_eV": 1.07, "least_direct_gap_at": "near k = (0.49, 0, 0.5)", "band_gap_with_spin_orbit_eV": null, "sizes_of_the_largest_moments_within_atomic_spheres_μB": {"Ni": 1.76, "Os": 0.91, "O": 0.15}}, "measured": ["Measured: ordered moment 1.47 μB (for Ni, 5 K, neutron powder diffraction).", "Measured: ordered moment 0.34 μB (for Os, 5 K, neutron powder diffraction)."], "ground_state": {"method": "r²SCAN+U", "program": "dft", "energy_above_hull_meV_per_atom": 0, "band_gap_eV": 0.0, "band_gap_with_spin_orbit_eV": 0.0, "magnetic_order": "ferrimagnetic", "kind_of_order_is_decided_in_this_method": false}, "notes_on_the_results": {"notes": ["Those differ slightly, which adds to the error of any difference between the runs, and can by itself fail a check.", "The valence top is in the minority spin, and the conduction bottom in the other.", "HSE06's state is the lower of two that were found with the d or f orbitals filled differently, by 22 meV per atom.", "HSE06 can hold up moments and open a false gap in a compound of a 4d or 5d metal that is really a metal, as many ruthenates and molybdates are.", "The structure was relaxed as a metal's, since r²SCAN+U leaves it no gap.", "The remaining notes are on the crystal's structure and ground state.", "The magnetic order is undecided, since the lowest states are too close to rank with confidence.", "The Os ions lie on a symmetry axis and, by a rough count from the net moment, may have their d level partly filled. Uniform strains that split it led to no clearly lower state, but no run started from a Jahn–Teller distortion that alternates from ion to ion. So r²SCAN+U could have missed a gap that needs such a distortion, or an order of the orbitals or charges.", "The ground state's Fermi level lies about 0.2 eV below a gap of about 0.5 eV, with 3 holes between them for every 30 atoms.", "The crystal comes out as a metal with its U, which suits insulators: a U favours moments, and an order of charges or orbitals that would open a gap can be missed.", "Spin–orbit coupling takes the ground state's density of states at the Fermi level from 0.53 to 0.37 per eV per atom. So large a change may come from a sharp peak, and is then unreliable."]}, "run_times": {"this_property": ["HSE06 single point with band energies (30 atoms, 50 k-points, bands at 9 k-points, spin-polarised): 19 min on 32 vCPUs (AMD EPYC).", "PBEsol+U single point, 3 runs (30 atoms, 9 k-points, spin-polarised): 22 to 26 s each on 4 vCPUs (AMD EPYC), summing to 73 s.", "PBEsol+U search for the lowest filling of the orbitals (30 atoms, 9 k-points, spin-polarised, light settings): 10 min on 4 vCPUs (AMD EPYC).", "PBEsol+U single point, 3 runs (30 atoms, 9 k-points, spin-polarised): 28 to 35 s each on 4 vCPUs (AMD EPYC), summing to 96 s.", "HSE06 single point with band energies, 3 runs (30 atoms, 50 k-points, spin-polarised): from 6.8 min (bands at 9 k-points) to 12 min (bands at 21 k-points) on 32 vCPUs (AMD EPYC), summing to 27 min.", "Together these used 25 vCPU-hours."]}}